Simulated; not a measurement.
{"formula": "MnCmGe2O7", "space_group": "Cmme", "property": "band gap", "method": {"name": "HSE06, without phonons or spin–orbit coupling, but for the values that name the coupling", "program": "dft", "known_error": "We have no test on such magnets, and in our tests on four magnetic dioxides of actinides HSE06 missed the measured gap by 0.3 eV on average."}, "notes": ["Whether the gap is direct is judged in the zone of the magnetic cell, which is twice as large as the crystal's primitive cell and folds its bands.", "Excitations within a partly filled d shell can absorb light far below this gap.", "That is with the moments along c, and is only an estimate, since a magnet's band edges may be other states in the two methods.", "The remaining notes are on the crystal's structure and ground state.", "Nearly all the compounds of Cm from which the hull is built are copies of like elements' compounds, so a missing competing phase is likelier than usual.", "r²SCAN+U can choose the wrong magnetic order, or give one to a crystal that really has none."], "caution": "The crystal's structure or ground state is in some doubt; see the notes after the results.", "structure": {"cell": {"a": 7.931, "b": 13.758, "c": 4.747}, "sites": [["Mn", "4e", 0.25, 0.25, 0], ["Cm", "4a", 0.25, 0, 0], ["Ge", "8m", 0, 0.1397, 0.4808], ["O", "4g", 0, 0.25, 0.6885], ["O", "8m", 0, 0.0496, 0.7354], ["O", "16o", 0.1713, 0.1478, 0.2427]], "relaxed_in": "r²SCAN+U (U = 1.7 eV on Mn)", "starting_structure": "a guess, made by putting other elements into another crystal's structure, with its cell estimated from like compounds, by learned potentials and a fit to DFT's volumes"}, "values": {"band_gap_eV": 3.29, "gap_type": "indirect", "least_direct_gap_eV": 3.43, "band_gap_with_spin_orbit_eV": 2.69, "sizes_of_the_largest_moments_within_atomic_spheres_μB": {"Cm": 6.51, "Mn": 3.33}}, "ground_state": {"method": "r²SCAN+U", "program": "dft", "energy_above_hull_meV_per_atom": 3, "band_gap_eV": 1.55, "band_gap_with_spin_orbit_eV": 0.95, "magnetic_order": "antiferromagnetic"}, "notes_on_the_results": {"notes": ["The gap with spin–orbit coupling is HSE06's, less the 0.60 eV that the coupling takes from the gap in r²SCAN+U on this structure.", "The remaining notes are on the crystal's structure and ground state.", "The ground state's band edges weren't searched for again with spin–orbit coupling, so its gap with that may be too wide."]}, "run_times": {"this_property": ["HSE06 single point with band energies (44 atoms, 20 k-points, bands at 7 k-points, spin-polarised): 15 min on 32 vCPUs (Intel Xeon)."]}}